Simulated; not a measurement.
{"material": "amorphous SiO₂/largely crystalline HfO₂ with an oxide layer of 50% Ag and 50% Ge", "family": "dipole layers between amorphous silica and largely crystalline hafnia", "design": {"dopant": "Ag", "codopant": "Ge", "share": 50}, "added_cations_1e14_per_cm2": {"Ag": 3.63, "Ge": 3.63}, "method": "Learned potentials made this structure. NEP89 quenched the two films, and PET-MAD relaxed them, and then, with every mass set to 25 u, melted the middle of the stack at 5000 K, held it at 3200 K for 4.5 ps, cooled it to 1400 K in 9 ps and then to 100 K, and relaxed it. r²SCAN at 500 eV (PAW, Γ point, dipole correction) then relaxed it for up to 12 steps, towards 0.12 eV/Å. Atoms tagged 0 stayed where the potentials put them, and those tagged 2 moved as one body. The undoped stacks' and crystalline oxides' values were calculated beforehand in the DFT code, with the same PAW files. A threshold shift is the vacuum step of a blank, which is the same stack with a layer of HfO₂, less this stack's.", "check_against_measurements": "This method missed its check: for six elements, differences between mean shifts were 0.32 V off, where 0.25 was allowed and predicting no change gives 0.44. That supports a large change's direction, and not its size. The other quantities are unchecked. No measured shift was compared for Ag. No measured shift was compared for Ge.", "limits": "There is no silicon channel, gate metal or fixed charge, and the layer was put at the interface by hand. The potentials have no explicit long-range electrostatics. PET-MAD's energies favour large dipoles more than r²SCAN's do, so it probably exaggerates differences between layers. The slab's free faces can set its gap. The melt's height is fixed by an assumed volume for each oxide, which the added thickness mostly repeats.", "note": "This is one small glass. Its step scatters from glass to glass by 0.6 to 1.2 V, depending on the layer, so only the mean of many is a prediction. A state's shares are as the DFT code divides it among the atoms, and another division would give other shares.", "zero_of_the_shifts": "The blank only adds HfO₂ to HfO₂, which should shift nothing, yet its vacuum step lies 0.26 ± 0.05 V from that of the stack with no layer, for an unknown cause. So the zero of these shifts is unsure by about that much, and those from the blank were mostly more negative than the measured ones.", "threshold_shift_of_all_cells_V": {"mean": -0.768, "standard_error": 0.079, "cells": 123, "mean_from_the_stack_with_no_layer": -0.512}, "r2SCAN": {"vacuum_step_hafnia_less_silica_eV": -0.815, "slab_gap_eV": 2.518, "highest_filled_state_shares": {"O": 0.41, "Si": 0.02, "Hf": 0.01, "Ag": 0.56, "Ge": 0.0}, "lowest_empty_state_shares": {"O": 0.52, "Si": 0.03, "Hf": 0.08, "Ag": 0.3, "Ge": 0.07}, "threshold_shift_V": -0.866, "largest_force_left_eV_per_angstrom": 0.119, "dopants": {"Ag": {"effective_coordination_number": 3.26, "oxygen_bond_angstrom": 2.335, "share_of_its_oxygens_on_Si": 0.53, "share_of_its_oxygens_on_Hf": 0.67}, "Ge": {"effective_coordination_number": 4.22, "oxygen_bond_angstrom": 1.772, "share_of_its_oxygens_on_Si": 0.18, "share_of_its_oxygens_on_Hf": 0.82}}, "Si_O_Si_bridges": 44, "oxygens_on_one_Si": 8, "O_O_bonds": 0}, "structure_from_the_learned_potentials": {"cell_angstrom": [10.5, 10.5, 29.0], "elements": "O O Si O O Si O Si Si O O O Si O O O O O O O O O O Si O O O O O Si Si O Si Si O O O O Si O O O O Si Si O Si Si Si O O Si Si O Si O O O Si O O O Si O Si O O Si O O O Si O O Hf O O O Hf O Hf O O O O O O Hf O O Hf O O O O O Hf O Hf O Hf O Hf O Hf Hf O Hf Hf Hf O Hf O O Hf O O Hf O Hf O Hf O O O O O O O O Hf Hf O Hf O O O O Hf O Hf O O O O O Ag Ge Ge O O O O O O O Ag Ge Ag O Ag Ge", "tags": "101110010000011110111100011001100101111000100010100000101101001000011010121221211211122112111121122211222212222121212122112212211112111222211212111111111111111111", "positions_angstrom": [[6.833, 7.931, 11.506], [4.267, 9.809, 8.825], [2.214, 2.661, 10.584], [0.524, 2.002, 14.243], [1.935, 3.774, 9.421], [1.011, 0.326, 6.777], [6.202, 9.382, 6.904], [8.072, 0.388, 11.807], [4.406, 6.244, 7.246], [1.91, 1.123, 5.676], [3.037, 5.492, 7.637], [6.726, 3.792, 5.216], [10.164, 8.204, 6.665], [1.052, 6.486, 10.17], [9.372, 0.943, 12.555], [0.928, 2.3, 11.52], [8.789, 3.771, 11.328], [7.624, 4.59, 7.635], [2.482, 9.377, 10.649], [6.96, 10.22, 12.802], [3.355, 3.153, 11.659], [2.835, 1.316, 9.946], [8.337, 10.475, 7.895], [10.288, 6.881, 9.206], [7.386, 8.302, 8.943], [3.404, 9.107, 13.297], [8.563, 9.751, 10.772], [5.408, 3.419, 7.498], [9.9, 5.67, 8.2], [2.153, 9.237, 12.239], [6.968, 8.61, 12.988], [10.489, 1.35, 7.483], [3.357, 1.663, 6.203], [1.092, 6.383, 11.799], [8.288, 2.269, 6.563], [10.198, 5.891, 12.429], [2.261, 5.387, 12.357], [7.547, 5.661, 13.477], [7.978, 8.274, 10.406], [9.252, 4.658, 5.713], [2.946, 2.609, 7.484], [0.332, 9.541, 6.052], [5.703, 8.063, 13.883], [2.288, 4.052, 7.812], [7.985, 3.82, 6.244], [8.599, 2.178, 9.199], [7.856, 2.937, 10.412], [4.647, 9.438, 7.283], [2.823, 10.321, 9.359], [0.233, 6.815, 6.03], [1.908, 10.267, 8.002], [6.268, 4.406, 8.488], [8.918, 1.454, 7.801], [4.84, 5.424, 5.88], [3.4, 4.31, 12.811], [10.433, 8.205, 8.279], [1.342, 7.86, 12.418], [6.513, 3.747, 9.912], [7.622, 9.087, 7.558], [9.146, 7.179, 10.33], [4.16, 0.255, 6.43], [5.475, 5.844, 8.455], [0.431, 1.361, 12.76], [4.175, 7.852, 7.036], [10.364, 5.351, 6.668], [8.543, 8.26, 6.505], [1.026, 4.237, 6.811], [4.1, 8.224, 14.464], [4.922, 4.814, 12.853], [4.233, 2.712, 5.286], [7.186, 1.599, 11.177], [5.255, 3.833, 5.902], [7.145, 9.83, 15.435], [6.701, 0.771, 23.723], [4.899, 2.42, 19.071], [6.704, 4.271, 23.733], [1.45, 0.769, 23.724], [8.588, 10.089, 19.182], [2.745, 9.512, 23.355], [8.994, 0.92, 16.974], [6.399, 5.948, 19.476], [9.471, 2.519, 21.964], [8.217, 2.589, 15.262], [5.275, 1.739, 14.924], [6.224, 1.778, 17.705], [9.142, 7.771, 23.776], [6.749, 6.018, 21.772], [5.776, 5.803, 14.414], [5.524, 4.36, 15.682], [6.746, 9.521, 21.766], [1.35, 5.869, 19.607], [8.854, 8.038, 16.995], [2.55, 7.489, 18.98], [5.644, 0.735, 20.088], [6.75, 2.527, 21.77], [10.409, 6.39, 18.209], [9.037, 5.803, 16.85], [1.498, 6.015, 21.772], [2.748, 2.515, 23.357], [6.702, 7.772, 23.725], [6.654, 9.527, 19.703], [9.91, 6.407, 15.055], [7.997, 9.518, 23.35], [4.218, 9.514, 21.964], [0.084, 0.769, 22.25], [7.998, 2.517, 23.354], [6.199, 8.936, 17.752], [7.998, 6.018, 23.357], [2.746, 6.013, 23.359], [0.083, 7.768, 22.251], [3.891, 7.765, 23.782], [10.092, 2.4, 15.966], [3.896, 4.263, 23.784], [3.697, 2.654, 17.109], [5.332, 7.765, 22.254], [7.768, 5.267, 18.258], [4.22, 6.015, 21.971], [1.893, 9.408, 19.666], [1.449, 7.765, 23.727], [0.086, 4.268, 22.254], [0.542, 1.97, 17.857], [4.269, 7.998, 17.997], [9.142, 0.765, 23.775], [9.469, 9.519, 21.958], [5.099, 6.248, 18.035], [3.89, 0.76, 23.777], [1.5, 2.525, 21.77], [0.49, 9.577, 18.182], [10.196, 4.238, 16.472], [0.436, 7.855, 20.23], [6.985, 1.24, 16.031], [5.337, 4.267, 22.258], [0.202, 4.26, 20.175], [1.492, 2.724, 19.576], [2.506, 4.397, 19.074], [4.222, 2.518, 21.97], [1.496, 9.516, 21.768], [9.146, 4.266, 23.777], [5.332, 0.765, 22.252], [7.812, 7.642, 19.746], [9.477, 8.155, 18.895], [1.453, 4.268, 23.732], [5.476, 4.162, 20.007], [9.47, 6.018, 21.968], [7.021, 6.767, 15.877], [3.813, 6.641, 14.586], [8.292, 3.413, 13.325], [9.978, 0.567, 18.449], [9.053, 6.531, 13.568], [3.142, 1.698, 19.591], [3.083, 3.685, 14.336], [1.317, 0.007, 12.735], [8.453, 8.202, 13.511], [3.548, 9.769, 18.727], [0.404, 0.773, 20.065], [4.002, 8.777, 15.985], [1.574, 5.673, 15.048], [4.322, 3.112, 15.559], [3.544, 0.444, 16.729], [5.33, 7.916, 20.044], [5.607, 2.269, 12.695], [7.251, 8.418, 16.398]]}, "structure_after_r2SCAN": {"cell_angstrom": [10.5, 10.5, 29.0], "elements": "O O Si O O Si O Si Si O O O Si O O O O O O O O O O Si O O O O O Si Si O Si Si O O O O Si O O O O Si Si O Si Si Si O O Si Si O Si O O O Si O O O Si O Si O O Si O O O Si O O Hf O O O Hf O Hf O O O O O O Hf O O Hf O O O O O Hf O Hf O Hf O Hf O Hf Hf O Hf Hf Hf O Hf O O Hf O O Hf O Hf O Hf O O O O O O O O Hf Hf O Hf O O O O Hf O Hf O O O O O Ag Ge Ge O O O O O O O Ag Ge Ag O Ag Ge", "tags": "101110010000011110111100011001100101111000100010100000101101001000011010121221211211122112111121122211222212222121212122112212211112111222211212111111111111111111", "positions_angstrom": [[6.845, 8.008, 11.503], [4.267, 9.809, 8.825], [2.251, 2.695, 10.58], [0.581, 2.099, 14.217], [1.946, 3.793, 9.413], [1.011, 0.326, 6.777], [6.202, 9.382, 6.904], [8.11, 0.46, 11.794], [4.406, 6.244, 7.246], [1.91, 1.123, 5.676], [3.037, 5.492, 7.637], [6.726, 3.792, 5.216], [10.164, 8.204, 6.665], [1.063, 6.509, 10.161], [9.418, 0.994, 12.542], [0.959, 2.334, 11.501], [8.86, 3.909, 11.211], [7.624, 4.59, 7.635], [2.477, 9.422, 10.644], [6.985, 10.317, 12.778], [3.383, 3.221, 11.641], [2.868, 1.352, 9.929], [8.337, 10.475, 7.895], [10.288, 6.881, 9.206], [7.386, 8.302, 8.943], [3.426, 9.174, 13.266], [8.566, 9.818, 10.74], [5.408, 3.419, 7.498], [9.9, 5.67, 8.2], [2.165, 9.291, 12.233], [6.996, 8.715, 12.969], [10.489, 1.35, 7.483], [3.357, 1.663, 6.203], [1.119, 6.434, 11.791], [8.288, 2.269, 6.563], [10.242, 5.94, 12.458], [2.308, 5.466, 12.34], [7.602, 5.795, 13.473], [7.994, 8.325, 10.403], [9.252, 4.658, 5.713], [2.946, 2.609, 7.484], [0.332, 9.541, 6.052], [5.73, 8.193, 13.867], [2.288, 4.052, 7.812], [7.985, 3.82, 6.244], [8.599, 2.178, 9.199], [7.9, 3.005, 10.39], [4.647, 9.438, 7.283], [2.832, 10.35, 9.355], [0.233, 6.815, 6.03], [1.908, 10.267, 8.002], [6.268, 4.406, 8.488], [8.918, 1.454, 7.801], [4.84, 5.424, 5.88], [3.445, 4.388, 12.783], [10.433, 8.205, 8.279], [1.346, 7.918, 12.404], [6.523, 3.768, 9.913], [7.622, 9.087, 7.558], [9.163, 7.225, 10.338], [4.16, 0.255, 6.43], [5.475, 5.844, 8.455], [0.472, 1.418, 12.757], [4.175, 7.852, 7.036], [10.364, 5.351, 6.668], [8.543, 8.26, 6.505], [1.026, 4.237, 6.811], [4.136, 8.343, 14.457], [4.961, 4.925, 12.811], [4.233, 2.712, 5.286], [7.251, 1.705, 11.208], [5.255, 3.833, 5.902], [7.164, 9.989, 15.406], [6.706, 0.986, 23.7], [4.95, 2.615, 19.036], [6.709, 4.485, 23.71], [1.455, 0.984, 23.701], [8.6, 10.309, 19.158], [2.75, 9.726, 23.332], [9.024, 1.108, 16.942], [6.412, 6.148, 19.457], [9.476, 2.733, 21.941], [8.28, 2.708, 15.163], [5.328, 1.873, 14.912], [6.284, 1.947, 17.675], [9.148, 7.985, 23.753], [6.754, 6.232, 21.748], [5.817, 5.932, 14.379], [5.612, 4.487, 15.637], [6.751, 9.735, 21.743], [1.333, 6.08, 19.578], [8.846, 8.222, 16.966], [2.547, 7.703, 18.981], [5.648, 0.943, 20.068], [6.755, 2.742, 21.746], [10.408, 6.594, 18.177], [9.051, 5.982, 16.837], [1.503, 6.23, 21.748], [2.753, 2.729, 23.334], [6.707, 7.987, 23.702], [6.667, 9.745, 19.68], [9.951, 6.595, 15.052], [8.002, 9.732, 23.327], [4.223, 9.728, 21.941], [0.089, 0.983, 22.227], [8.003, 2.731, 23.331], [6.2, 9.141, 17.733], [8.003, 6.232, 23.334], [2.752, 6.227, 23.336], [0.088, 7.982, 22.228], [3.896, 7.979, 23.758], [10.132, 2.562, 15.92], [3.901, 4.478, 23.76], [3.759, 2.845, 17.097], [5.337, 7.98, 22.231], [7.774, 5.465, 18.24], [4.225, 6.23, 21.948], [1.888, 9.617, 19.647], [1.455, 7.979, 23.704], [0.092, 4.483, 22.231], [0.568, 2.161, 17.823], [4.27, 8.189, 18.015], [9.148, 0.98, 23.752], [9.474, 9.734, 21.935], [5.106, 6.446, 18.022], [3.896, 0.974, 23.754], [1.505, 2.739, 21.747], [0.5, 9.784, 18.144], [10.17, 4.399, 16.432], [0.421, 8.073, 20.204], [7.046, 1.396, 16.004], [5.342, 4.482, 22.235], [0.204, 4.473, 20.154], [1.506, 2.947, 19.539], [2.464, 4.631, 18.979], [4.228, 2.732, 21.947], [1.501, 9.73, 21.744], [9.151, 4.481, 23.754], [5.337, 0.98, 22.228], [7.817, 7.869, 19.718], [9.476, 8.367, 18.855], [1.458, 4.482, 23.709], [5.491, 4.369, 19.98], [9.476, 6.232, 21.944], [7.009, 6.935, 15.85], [3.855, 6.756, 14.583], [8.498, 3.565, 13.24], [10.001, 0.77, 18.424], [9.104, 6.669, 13.558], [3.171, 1.961, 19.559], [3.155, 3.79, 14.315], [1.34, 0.058, 12.744], [8.501, 8.331, 13.457], [3.548, 9.984, 18.721], [0.417, 0.981, 20.038], [4.028, 8.92, 15.964], [1.636, 5.941, 15.029], [4.391, 3.254, 15.539], [3.53, 0.624, 16.72], [5.33, 8.133, 20.018], [5.782, 2.549, 12.754], [7.235, 8.584, 16.385]]}, "run_times": ["melt and quench of 2 cells with the learned potential PET-MAD, 64 runs (162 atoms): 2,078 to 6,622 s each on 4 vCPUs (AMD EPYC, Intel Xeon).", "r²SCAN relaxation, 127 runs (162 atoms): 109 to 910 s each on 16 vCPUs (AMD EPYC, Intel Xeon).", "HSE06 single point, 3 runs (162 atoms): 580 to 706 s each on 16 vCPUs (AMD EPYC)."]}